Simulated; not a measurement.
{"material": "amorphous Si₅₀B₃₀P₂₀ oxide", "nominal_atomic_percent": {"B": 10.17, "O": 66.1, "P": 6.78, "Si": 16.95}, "how_its_cells_were_made": "The learned potential PET-MAD-S 1.6 cooled 6 melts of about 100 atoms (starting temperature 4200 to 4500 K) at 120 K/ps, with its pressure corrected to DFT's, to 45% of their starting temperature, and then to 300 K in a few ps. VASP, in r²SCAN+rVV10 without spin, then relaxed each glass's atoms and volume at 0 K. Springs kept the hot anions from pairing. So fast a quench leaves more disorder than a real glass has, and the composition may really crystallise or unmix.", "cell": "Number 5 of 6. One cell's values scatter about the glass's.", "atoms_in_the_cell": {"B": 11, "O": 68, "P": 7, "Si": 17}, "structure": {"method": "A learned potential's quench, last relaxed in r²SCAN+rVV10 by our DFT code.", "cubic_cell_side_angstrom": 11.241, "positions_angstrom": {"B": [[7.08, 2.21, 7.88], [1.2, 7.69, 5.93], [10.17, 0.74, 1.73], [4.92, 4.03, 2.34], [10.22, 7.73, 4.89], [2.73, 4.28, 9.01], [3.76, 4.25, 6.63], [3.7, 1.86, 1.85], [3.99, 8.08, 2.97], [5.39, 5.25, 0.01], [0.35, 10.24, 8.71]], "O": [[0.82, 7.98, 2.43], [10.37, 6.52, 4.3], [10.99, 4.98, 7.71], [8.56, 2.04, 4.36], [0.56, 9.93, 10.02], [6.38, 8.96, 5.23], [9.36, 3.37, 6.48], [5.3, 4.81, 3.41], [8.99, 8.33, 4.78], [8.11, 0.76, 10.8], [1.54, 6.5, 5.34], [1.28, 10.87, 7.95], [6.07, 7.91, 9.5], [3.35, 0.56, 9.44], [4.23, 7.75, 4.42], [2.96, 1.19, 6.85], [1.63, 6.41, 0.58], [10.42, 9.89, 8.09], [4.48, 6.22, 10.91], [8.57, 8.85, 9.72], [4.34, 2.83, 2.6], [2.06, 8.22, 6.85], [10.67, 10.99, 0.87], [4.47, 8.8, 0.1], [0.68, 2.62, 6.97], [1.22, 5.51, 2.91], [8.77, 5.22, 9.22], [0.1, 1.39, 2.61], [10.61, 0.42, 4.8], [11.09, 6.08, 10.13], [2.1, 5.32, 9.68], [3.38, 9.34, 2.96], [0.7, 4.04, 0.21], [1.35, 10.69, 3.6], [4.97, 4.61, 6.13], [7.09, 1.0, 8.51], [1.52, 1.7, 4.65], [6.42, 10.44, 9.94], [3.28, 0.76, 2.54], [0.16, 4.29, 5.1], [9.7, 1.93, 1.02], [1.22, 1.15, 10.75], [2.68, 3.01, 9.44], [8.15, 10.79, 5.06], [8.15, 9.07, 7.15], [2.91, 3.54, 5.82], [9.96, 2.03, 9.64], [5.53, 10.57, 1.6], [1.98, 10.33, 0.96], [4.78, 7.76, 6.77], [9.92, 7.3, 8.1], [9.18, 0.19, 2.62], [6.29, 6.54, 5.17], [5.31, 8.08, 2.32], [7.06, 3.41, 8.52], [3.18, 6.98, 2.4], [3.77, 10.03, 7.57], [8.21, 3.28, 10.96], [6.47, 5.12, 10.43], [7.35, 4.25, 4.97], [5.19, 4.45, 1.08], [5.73, 1.63, 10.55], [7.07, 2.15, 6.52], [3.44, 2.08, 0.53], [3.48, 7.83, 9.04], [3.43, 4.65, 7.89], [6.93, 8.69, 0.58], [11.23, 8.3, 5.65]], "P": [[5.55, 9.16, 1.23], [0.58, 0.75, 3.89], [5.4, 7.77, 5.36], [1.67, 6.83, 2.12], [1.03, 5.32, 10.83], [9.14, 2.02, 10.85], [6.73, 0.72, 10.03]], "Si": [[7.06, 8.97, 10.21], [10.17, 5.86, 8.79], [5.92, 4.95, 4.87], [0.78, 10.92, 0.04], [8.09, 2.97, 5.58], [2.69, 1.72, 10.41], [7.63, 4.24, 9.78], [2.01, 2.24, 6.12], [2.84, 0.05, 8.01], [10.9, 3.81, 6.58], [4.6, 7.64, 10.18], [2.57, 10.56, 2.43], [9.29, 8.78, 8.27], [3.48, 8.45, 7.55], [0.51, 5.68, 4.38], [9.06, 0.53, 4.16], [7.98, 9.29, 5.56]]}}, "density": {"method": "The volume that VASP's r²SCAN+rVV10 gave after the learned potential's quench.", "known_error": "It was 4% from the measured density (root mean square) in 45 oxide glasses and dense films.", "g_per_cm3": 2.22}, "thermal_conductivity": {"method": "Calculated by the harmonic theory of Allen and Feldman, in r²SCAN+rVV10 without spin, by our plane-wave PAW DFT code. That relaxed the cell's atoms again at its volume, to 0.003 eV/Å, and found its force constants by perturbation theory, at 500 eV and Γ. They were interpolated to 4×4×4 wavevectors, with the long-ranged forces of the Born charges. A mode's diffusivity sums its couplings to the others by the heat flux, and we gave that sum's delta function a Gaussian's standard deviation of 1.6 meV, which is four spacings of the lower half of the modes. The modes have Bose–Einstein statistics, and the structure is frozen at every temperature. Anharmonicity, the long free paths of sound waves, any electrons' heat and a film's interfaces are left out.", "known_error": "It usually reads low, and it failed its check on films. For about 55 bulk oxide glasses at room temperature, it gave a median 0.8 of the measured value, and 0.65 to 1.1 for eight in ten. About a quarter of those were measured as diffusivities, which we multiplied by our own heat capacities. For 19 oxide and nitride films the median was 0.8 too, but that range was 0.5 to 1.6, and it predicted the changes between one laboratory's films no better than assuming none. In–Zn and In–Ga–Zn oxides read 0.45 to 0.75, and no oxide of Hf or Zr could be checked. Other temperatures are nearly unchecked, and the cold values can be much lower still, as Si₃N₄'s was at 100 K.", "at_300_k_w_per_m_k": 0.76, "along_x_y_and_z_at_300_k_w_per_m_k": [0.725, 0.766, 0.79], "by_temperature_w_per_m_k": {"100 K": 0.377, "150 K": 0.519, "200 K": 0.623, "250 K": 0.7, "300 K": 0.76, "400 K": 0.846, "500 K": 0.903, "600 K": 0.942}}, "dielectric_response": {"method": "Perturbation theory in r²SCAN+rVV10 by our DFT code, on a shifted 2×2×2 mesh, with the ions' part from the harmonic modes at Γ. One soft mode can dominate that part in a cell.", "known_error": "These weren't themselves checked against measurements. In 356 oxide cells both constants were a median 2% above those of a method in VASP, whose static constant erred by about 25% against measured oxides. That one was 1.6 to 1.8 times too high for five of nine films with much La or Zr, and only 0.4 to 0.6 of the four highest measured constants, those of Nb₂O₅, SrTa₂O₆, LaLuO₃ and a bismuth borate.", "electronic_dielectric_constant": 2.19, "static_dielectric_constant": 4.05, "mean_born_charges_e": {"B": 2.36, "O": -1.56, "P": 3.39, "Si": 3.3}}, "run_times": ["r²SCAN+rVV10 relaxation, perturbation theory with a field and Allen–Feldman sums in our DFT code (103 atoms): 334 s on 16 vCPUs (AMD EPYC)."]}